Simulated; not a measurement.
{"formula": "Hf3CuZn12", "space_group": "P4/mmm", "property": "optical response and colour of a metal", "method": {"name": "r²SCAN", "program": "dft", "known_error": "In our tests on 21 metals, its reflectance near 633 nm missed the measured one by 4 percentage points in the median, but by 19 to 28 in copper, TiN and AuAl₂, and in an earlier test by 38 in VN."}, "notes": ["The spectrum is that of independent particles, without local fields or spin–orbit coupling. The free electrons' damping isn't calculated, but taken as 0.1 eV. The transitions between bands are smeared by 0.1 eV, and their lifetimes, which would smooth peaks and dips, are left out.", "A reflectance is a flat surface's at normal incidence, and the colour is that of its mirror reflection in daylight. They and ε are means over polarisations. The film is free-standing and has that mean ε, and the sunlight is AM1.5G. The sphere is far smaller than the wavelength, and a value for a range is a mean over photon energy.", "The lowest plasmon is taken as the first energy at which ε₁ rises through zero with an ε₂ under 2, or under 5 if that zero is sharp. The strongest peak of energy loss can lie far higher. Over 8 eV ε₁ often grazes zero, so the plasmon can be many eV wide, and another zero could have counted. Its energy hasn't been tested against measurement."], "values": {"unscreened_plasma_energy_of_free_electrons_eV": 4.69, "least_unscreened_plasma_energy_over_polarisations_eV": 3.05, "polarisation_of_plasmon_and_onset": "across c", "lowest_plasmon_eV": 14.27, "interband_onset_eV": null, "reflectance_percent": {"450 nm": 50, "550 nm": 54, "633 nm": 64, "650 nm": 63}, "permittivity_at_633_nm": {"ε1": -9.5, "ε2": 21}, "interband_ε2": {"0.5 eV": 69, "0.75 eV": 56, "1 eV": 39, "1.25 eV": 32, "1.5 eV": 28, "2 eV": 19, "3 eV": 12, "5 eV": 11}, "plasmonic_quality_−ε1/ε2_at_633_nm": 0.45, "colour_CIELAB": {"L*": 80, "a*": 5, "b*": 6, "C*": 8}, "sunlight_absorbed_by_an_opaque_piece_percent": 37, "daylight_through_a_10_nm_film_percent": 27, "width_of_hyperbolic_range_eV": 0.0, "absorption_of_a_small_sphere_in_water_um2_per_um3": {"400 to 700 nm": 17, "700 to 1350 nm": 4.7}, "mean_interband_ε2_from_800_to_2500_nm": 44}, "structure": {"cell": {"a": 4.037, "c": 14.971}, "sites": [["Hf", "1a", 0, 0, 0], ["Hf", "2g", 0, 0, 0.2627], ["Cu", "1b", 0, 0, 0.5], ["Zn", "1c", 0.5, 0.5, 0], ["Zn", "1d", 0.5, 0.5, 0.5], ["Zn", "2h", 0.5, 0.5, 0.2645], ["Zn", "4i", 0, 0.5, 0.1311], ["Zn", "4i", 0, 0.5, 0.3919]], "relaxed_in": "r²SCAN", "starting_structure": "a calculated one from the Alexandria database"}, "ground_state": {"method": "r²SCAN", "program": "dft", "energy_above_hull_meV_per_atom": 30, "magnetic_order": "none"}, "notes_on_the_results": {"notes": ["The free electrons' plasma energy is 4.69 eV (5.3 across c and 3.0 along c). The plasmon is given for light polarised across c, where the crystal conducts best. That polarisation's ε₁ first rises through zero at 2.55 eV, but with an ε₂ of 12 that is too damped to count as a plasmon. The lowest zero that is sharp, or has little loss, is the plasmon at 14.27 eV.", "For light polarised across c, the ε₂ of the transitions between bands is already over 1 at 0.3 eV, the lowest energy that is looked at, so no onset is given. A clear window, in which it stays under 1 just above the plasmon, is looked for only where the plasmon lies under 5 eV.", "At 633 nm, depending on the polarisation, it reflects 60% across c and 70% along c, a contrast of 10 points.", "The absorption of a small sphere of it in water has no strong, clear peak between 0.5 and 5 eV, but rises to 50 μm² per μm³ by 5 eV. The sphere's plasmon needs ε₁ near −3.5 and a small ε₂.", "From 2.55 eV to 3.72 eV, ε₁ is negative for one polarisation and positive for another, and that is the widest of several such stretches. But to count as hyperbolic it has to be larger in size than ε₂ in both, and no such range is 0.05 eV wide. Within that stretch it comes nearest at 3.44 eV, where ε is 1.7 + 13i across c and −1.5 + 11i along c."]}, "run_times": {"this_property": ["r²SCAN single point with independent-particle optics (16 atoms, 256 k-points, 128-point k-mesh for the optics, 213 bands, k·p interpolation between the k-points): 2.8 min on 4 vCPUs (AMD EPYC)."]}}